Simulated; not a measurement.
{"formula": "Ba2FeO4", "space_group": "P2_1/c", "property": "relaxed structure and formation energy", "method": {"name": "r²SCAN+U (U = 2.5 eV on Fe)", "program": "dft", "known_error": "On oxides and halides with a U in our tests, it missed measured formation enthalpies by 0.03 eV per atom and volumes by 1% on average. Its competing phases and elements may have used any of our builds. Put on one zero, their energies agreed within 0.13 meV per atom in nine of ten, but about one magnetic run in fifty ended in another state."}, "notes": ["The hull is built from a list of measured and predicted phases of these elements, in the same method. Most of those were relaxed by a learned potential and then loosely by DFT, which in a few left the potential's cell as it was.", "The energies of the metals with a U, and of O₂, F₂ and Cl₂, each have a shift that is fitted to measured formation enthalpies.", "A label such as Ba1 counts that element's sites, in the structure's order.", "The formation energy is relative to bcc Ba, Fe's fitted energy and O₂'s fitted energy.", "A real form can lie above another if it is made at high pressure or temperature. DFT can also misrank two forms, as r²SCAN puts rutile above anatase, and hcp Co above bcc.", "Its gap is called direct or indirect in the zone of the magnetic cell, which is twice as large as the crystal's primitive cell and folds its bands.", "In our tests on oxides, the gap in r²SCAN with a U missed measured ones by 0.5 eV on average, and was about as often too wide as too narrow.", "r²SCAN+U can choose the wrong magnetic order, or give one to a crystal that really has none."], "caution": "Some of these results are doubtful; see the notes after them.", "values": {"formation_energy_eV_per_atom": -2.409, "energy_above_hull_meV_per_atom": 34, "band_gap_eV": 1.22, "gap_is_direct": true, "least_direct_gap_eV": 1.22, "density_g_per_cm3": 5.51, "volume_Å3_per_atom": 17.0, "magnetic_order": "antiferromagnetic", "kind_of_order_is_decided_in_this_method": true, "net_moment_μB_per_formula_unit": 0.0, "dimensions_of_bonding": 3, "is_polar": false, "nearest_neighbours_Å": {"Fe–O": 1.78, "Ba–O": 2.63}, "neighbours": {"Ba1": "8 O at 2.66 to 3.02 Å [1 more O at 3.68 Å]", "Ba2": "11 O at 2.63 to 3.64 Å and 3 Fe (1 at 3.31, 1 at 3.47 and 1 at 3.51 Å) [1 more O at 4.36 Å]", "Fe": "4 O (3 at 1.78 and 1 at 1.81 Å) [FeO₄ tetrahedron, angles 99 to 127°]", "O1 and O4": "1 Fe at 1.78 Å and 4 Ba at 2.66 to 3.06 Å", "O2": "1 Fe at 1.81 Å and 5 Ba (4 at 2.71 to 2.90 and 1 at 3.42 Å)", "O3": "1 Fe at 1.78 Å and 4 Ba (3 at 2.63 to 3.02 and 1 at 3.50 Å)"}, "shortest_distances_of_other_pairs_Å": {"Ba–Ba": 3.89}, "lowest_mixture_of_other_formulas": [{"formula": "Ba3Fe2O6", "space_group": "I4/mmm", "share_of_atoms": 0.786, "formation_energy_eV_per_atom": -2.464, "structure_is_by_analogy": true}, {"formula": "BaO2", "space_group": "I4/mmm", "share_of_atoms": 0.214, "formation_energy_eV_per_atom": -2.186, "structure_is_from": "the Materials Project"}], "energy_above_that_mixture_meV_per_atom": -5}, "structure": {"cell": {"a": 6.136, "b": 7.672, "c": 11.484, "beta": 118.31}, "sites": [["Ba", "4e", 0.0251, 0.0065, 0.3032], ["Ba", "4e", 0.3213, 0.6536, 0.5782], ["Fe", "4e", 0.3414, 0.2218, 0.5836], ["O", "4e", 0.1294, 0.1871, 0.1324], ["O", "4e", 0.2429, 0.1639, 0.929], ["O", "4e", 0.3114, 0.5056, 0.1016], ["O", "4e", 0.3326, 0.7433, 0.3387]], "relaxed_in": "r²SCAN+U (U = 2.5 eV on Fe)", "before_relaxation": {"source": "a measured one from the Crystallography Open Database", "space_group": "P2_1/c", "cell": {"a": 6.034, "b": 7.647, "c": 11.55, "beta": 118.52}, "sites": [["Ba", "4e", 0.0334, 0.0035, 0.3046], ["Ba", "4e", 0.3248, 0.6514, 0.5807], ["Fe", "4e", 0.3384, 0.2223, 0.5824], ["O", "4e", 0.1288, 0.1886, 0.1349], ["O", "4e", 0.2236, 0.1695, 0.9273], ["O", "4e", 0.3185, 0.5067, 0.1025], ["O", "4e", 0.3362, 0.733, 0.3409]]}}, "measured": ["Measured at 138 K: a = 6.034 Å, b = 7.647 Å, c = 11.550 Å and β = 118.52° (Inorganic Chemistry, 2002; COD 4318033). The relaxed volume is 1.6% larger. In the measured cell, the relaxed fractional coordinates put every atom within 0.12 Å of its measured place."], "notes_on_the_results": {"notes": ["DFT reaches this structure both by itself and after a learned potential has taken the relaxation's first steps. No distortion of lower symmetry was looked for, except any that an order of spins or orbitals brings, so the crystal may be unstable against one.", "Through its 8 O, Ba1 shares faces with 7 Ba, edges with 2 Ba and 2 Fe, and corners with 4 Ba and 4 Fe. Through its 11 O, Ba2 shares faces with 9 Ba and 2 Fe, edges with 1 Ba and 2 Fe, and corners with 10 Ba and 1 Fe. Through its 4 O, Fe shares faces with 2 Ba, edges with 4 Ba, and corners with 5 Ba.", "The crystal lies 34 meV per atom above another structure of this formula, one from our own calculations in space group Cmce. That structure has a formation energy of −2.443 eV per atom and 15.1 Å³ per atom, and is listed with 14 atoms in its primitive cell. On its own mesh of k-points, that structure's gap is 1.2 eV in r²SCAN+U (a full calculation may find another magnetic order, and a gap that differs by about 1 eV).", "The relaxed crystal is itself among the listed phases, one from the Materials Project, and the Materials Project or the COD lists a sample in its space group.", "Occupations of the d shells' natural orbitals, out of 1 for each spin, with U = 2.5 eV on Fe: Fe, majority 0.99 × 4, 0.66 and minority 0.37, 0.29 × 2, 0.21, 0.19.", "The electrons with a U may settle in several states, and this is the lowest that a search found in this cell."]}, "run_times": {"relaxation_and_ground_state": ["The learned potential PET-OMat, first guess at the structure, which DFT may not use (28 atoms): 8 s on 4 vCPUs (AMD EPYC).", "r²SCAN+U single point, 28 runs: from 8 s (28 atoms, 40 k-points, light settings) to 45 s (56 atoms, 48 k-points, spin-polarised) on 16 vCPUs (AMD EPYC), summing to 10 min.", "r²SCAN+U search for the lowest filling of the orbitals, 2 runs (28 atoms, 6 k-points, spin-polarised, light settings): 60 to 64 s each on 4 vCPUs (AMD EPYC).", "r²SCAN+U search for the lowest filling of the orbitals (56 atoms, 4 k-points, spin-polarised, light settings): 26 s on 16 vCPUs (AMD EPYC).", "r²SCAN+U relaxation, 2 runs (28 atoms, spin-polarised): 20 s (24 k-points, 6 steps) and 43 s (40 k-points, 7 steps) on 16 vCPUs (AMD EPYC).", "r²SCAN+U single point with band energies, 2 runs (56 atoms, 48 k-points, spin-polarised): 86 s (bands at 21 k-points) and 1.7 min (bands at 49 k-points) on 16 vCPUs (AMD EPYC).", "Together these used 4.0 vCPU-hours."]}}